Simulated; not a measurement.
{"formula": "Ba2CuSb2", "space_group": "C2/m", "property": "optical response and colour of a metal", "method": {"name": "r²SCAN+rVV10", "program": "dft", "known_error": "In our tests on 21 metals, its reflectance near 633 nm missed the measured one by 4 percentage points in the median, but by 19 to 28 in copper, TiN and AuAl₂, and in an earlier test by 38 in VN."}, "notes": ["The spectrum is that of independent particles, without local fields or spin–orbit coupling. The free electrons' damping isn't calculated, but taken as 0.1 eV. The transitions between bands are smeared by 0.1 eV, and their lifetimes, which would smooth peaks and dips, are left out.", "A reflectance is a flat surface's at normal incidence, and the colour is that of its mirror reflection in daylight. They and ε are means over polarisations. The film is free-standing and has that mean ε, and the sunlight is AM1.5G. The sphere is far smaller than the wavelength, and a value for a range is a mean over photon energy.", "r²SCAN+rVV10 puts the filled d bands of Cu too high, so any transitions from them begin too low, in a true metal by some tenths of an eV."], "caution": "Some of these results are doubtful; see the notes after them.", "values": {"unscreened_plasma_energy_of_free_electrons_eV": null, "polarisation_of_plasmon_and_onset": "none, as they are those of the mean ε", "lowest_plasmon_eV": null, "interband_onset_eV": 0.65, "reflectance_percent": {"450 nm": 39, "550 nm": 42, "633 nm": 42, "650 nm": 42}, "permittivity_at_633_nm": {"ε1": 11, "ε2": 14}, "interband_ε2": {"0.5 eV": 0.87, "0.75 eV": 1.3, "1 eV": 2.5, "1.25 eV": 5.0, "1.5 eV": 12, "2 eV": 15, "3 eV": 9.6, "5 eV": 7.1}, "colour_CIELAB": {"L*": 71, "a*": -3, "b*": 3, "C*": 5}, "sunlight_absorbed_by_an_opaque_piece_percent": 60, "daylight_through_a_10_nm_film_percent": 30, "width_of_hyperbolic_range_eV": 0.0, "absorption_of_a_small_sphere_in_water_um2_per_um3": {"400 to 700 nm": 13, "700 to 1350 nm": 2.4}, "mean_interband_ε2_from_800_to_2500_nm": 4.0}, "structure": {"cell": {"a": 12.474, "b": 4.623, "c": 12.083, "beta": 109.46}, "sites": [["Ba", "4i", 0.0842, 0, 0.4068], ["Ba", "4i", 0.3095, 0, 0.8579], ["Cu", "4i", 0.4212, 0, 0.1774], ["Sb", "4i", 0.047, 0, 0.9045], ["Sb", "4i", 0.3466, 0, 0.3521]], "relaxed_in": "r²SCAN+rVV10", "starting_structure": "a calculated one from the Alexandria database"}, "ground_state": {"method": "r²SCAN+rVV10", "program": "dft", "energy_above_hull_meV_per_atom": 30, "magnetic_order": "none"}, "notes_on_the_results": {"notes": ["In this method it is a semimetal, whose few free carriers depend on how the Fermi level is smeared. Their plasma energy comes out about 0.6 eV (0.8 along b, 0.5 at 10° from c and 0.3 nearly perpendicular to the bc plane), which is too rough to count as a value, and the plasmon gets none either.", "Up to 8 eV, the mean ε₂ of the transitions between bands has a local peak of 15 at 2.3 eV. It first reaches 1 at 0.65 eV.", "At 633 nm, by axis, ε is 7.6 + 9.7i at 53° from a, 11 + 22i at 34° from c and 13 + 12i along b. Depending on the polarisation, the reflectance runs from 35 to 51%, a contrast of 16 points.", "The absorption of a small sphere of it in water has no strong, clear peak between 0.5 and 5 eV, but rises to 64 μm² per μm³ by 5 eV. The sphere's plasmon needs ε₁ near −3.5 and a small ε₂.", "From 4.51 eV to 5.33 eV, ε₁ is negative for one polarisation and positive for another, and that is the widest of several such stretches. But to count as hyperbolic it has to be larger in size than ε₂ in both, and no such range is 0.05 eV wide. Within that stretch it comes nearest at 5.00 eV, where ε is −2.4 + 7.3i at 17° from c and 1.8 + 7.5i at 37° from a.", "The remaining notes are on the crystal's structure and ground state.", "The ground state's bands, in r²SCAN+rVV10, touch or overlap only slightly, and that functional can close a real gap."]}, "run_times": {"this_property": ["r²SCAN+rVV10 single point with independent-particle optics (10 atoms, 180 k-points, 177 bands, k·p interpolation between the k-points): 67 s on 16 vCPUs (AMD EPYC)."]}}